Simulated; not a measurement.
{"formula": "RuSe2", "space_group": "Pa-3", "property": "relaxed structure and ground state", "method": {"name": "rev-vdW-DF2", "program": "VASP 6.6.1", "in_general": "The crystal is relaxed with density functional theory in VASP, a plane-wave PAW code, using rev-vdW-DF2, a nonlocal van der Waals functional, with spin. DFT starts from a learned potential's guess (PET-MAD or PET-OMat) where that lies near the starting structure, and from the starting structure too where the guess goes far. A few collinear magnetic orders are tried wherever a moment survives, and the relaxation keeps the starting symmetry unless such an order lowers it. All this is at 0 K, for perfectly ordered crystals, without zero-point energy, spin–orbit coupling or a Hubbard U. VASP gives the energies, forces and stresses, and our own optimiser moves the atoms and the cell, with the stress corrected for the finite cutoff."}, "values": {"volume_Å3_per_atom": 17.8, "density_g_per_cm3": 8.05, "formation_energy_eV_per_atom": -0.44, "band_gap_eV": 0.19, "least_direct_gap_eV": 0.54, "magnetic_order": "none"}, "structure": {"cell": {"a": 5.978}, "sites": [["Ru", "4a", 0, 0, 0], ["Se", "8c", 0.3785, 0.3785, 0.3785]], "relaxed_in": "rev-vdW-DF2", "starting_structure": "a measured one from the Crystallography Open Database", "before_relaxation": {"space_group": "Pa-3", "cell": {"a": 5.934}, "sites": [["Ru", "4a", 0, 0, 0], ["Se", "8c", 0.3807, 0.3807, 0.3807]]}}, "measured": ["Measured at an unlisted temperature: a = 5.934 Å (Lutz et al., Acta Crystallographica C, 1990; COD 9014395). The relaxed volume is 2.2% larger. In the measured cell, the relaxed fractional coordinates put every atom within 0.03 Å of its measured place."], "notes_on_the_results": {"notes": ["Relaxed RuSe₂: space group Pa-3, 12 atoms in the primitive cell, 17.80 Å³ per atom, 8.05 g/cm³", "Neighbours: Ru has 6 Se at 2.48 Å [RuSe₆ octahedron, angles 85 to 95°]. Se has 3 Ru at 2.48 Å and 1 Se at 2.52 Å.", "Formation energy: −0.440 eV per atom, from hcp Ru (space group P6_3/mmc) and trigonal Se (space group P3_121).", "Magnetism: no moments survive from a start with parallel spins.", "Band gap (rev-vdW-DF2): 0.19 eV, indirect, from a point near k = (0.41, 0, 0) to Γ. The least direct gap is 0.54 eV, at Γ. Here k is in the reciprocal axes of the conventional cell."]}, "run_times": {"this_calculation": ["VASP, rev-vdW-DF2 single point, 3 runs (12 atoms): from 28 s (3×3×3 k-mesh, spin-polarised, light settings) to 44 s (128 k-points) on 16 vCPUs, summing to 1.9 min.", "The learned potential PET-OMat, finite-difference Hessian to precondition DFT's relaxation (12 atoms): 8 s on 4 vCPUs (Intel Xeon).", "VASP, rev-vdW-DF2 relaxation (12 atoms, 54 k-points, 3 steps): 73 s on 16 vCPUs (Intel Xeon).", "VASP, rev-vdW-DF2 single point with band energies (12 atoms, 108 k-points, bands at 81 k-points): 2.6 min on 16 vCPUs (Intel Xeon).", "Together these used 91 vCPU-minutes."]}}